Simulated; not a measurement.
{"formula": "YRu4As12", "space_group": "Im-3", "property": "electric field gradients and quadrupole couplings", "method": {"name": "r²SCAN", "program": "dft", "known_error": "In our tests on 74 crystals, 83 quadrupole couplings of various elements lay typically 10% from the measured ones, and within 25% four times in five, though small ones can be far off."}, "notes": ["The gradients are for atoms at rest. Vzz is the tensor's principal value of largest size. A coupling is the size of eQVzz/h, for the isotope's tabulated quadrupole moment Q (Stone, IAEA, INDC(NDS)-0833, 2021)."], "caution": "Some of these results are doubtful; see the notes after them.", "structure": {"cell": {"a": 8.52}, "sites": [["Y", "2a", 0, 0, 0], ["Ru", "8c", 0.25, 0.25, 0.25], ["As", "24g", 0, 0.1486, 0.3488]], "relaxed_in": "r²SCAN", "starting_structure": "a calculated one from the Alexandria database"}, "values": {"sites": {"Y": {"Vzz_1e21_V_per_m2": 0.0}, "Ru": {"Vzz_1e21_V_per_m2": 7.73, "asymmetry": 0.0, "isotope": "101Ru", "quadrupole_coupling_size_MHz": 86.0, "highest_NQR_line_MHz": 25.8}, "As": {"Vzz_1e21_V_per_m2": -14.2, "asymmetry": 0.48, "Vzz_axis": "along ⟨100⟩", "isotope": "75As", "quadrupole_coupling_size_MHz": 107, "highest_NQR_line_MHz": 55.5}}}, "ground_state": {"method": "r²SCAN", "program": "dft", "energy_above_hull_meV_per_atom": 47, "magnetic_order": "none"}, "notes_on_the_results": {"notes": ["By Löwdin's projections, As's p orbital along the axis of Vzz holds 1.24 electrons, and the two across it 1.06 each on average. These counts move charge from anions to cations, so they compare only between sites with like neighbours, and to about 0.03 electron. In our tests an imbalance of under 0.2 electron followed the gradient poorly.", "At Ru, a coarser mesh of k-points may change the gradient by up to a quarter, or by 0.04 × 10²¹ V/m² where it is small."]}, "run_times": {"this_property": ["r²SCAN single point with electric field gradients (17 atoms, 9×9×9 k-mesh): 12 s on 16 vCPUs (Intel Xeon).", "r²SCAN single point with electric field gradients (17 atoms, 256 k-points): 41 s on 4 vCPUs (Intel Xeon).", "r²SCAN single point (17 atoms, 256 k-points): 62 s on 4 vCPUs (Intel Xeon).", "Together these used 10 vCPU-minutes."]}}